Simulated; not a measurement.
{"formula": "CoSn4", "space_group": "Fdd2", "property": "Bader charges", "method": {"name": "r²SCAN, with Bader's analysis of the density", "program": "our DFT code", "known_error": "In our tests on over 100 crystals, our DFT code's and VASP's mean charges of an element differed by 0.01 e in the median, and by about 0.3 e at most, in perchlorates, where our DFT code's match a calculation with all the electrons."}, "notes": ["Sites are numbered by element in the order of the structure's list, and are given only where an element's atoms differ by 0.05 e or more.", "A Bader charge is not an oxidation state: in a salt it's usually smaller, and in an alloy it also counts how the atoms share the space.", "Our own script averages the atoms' charges, and gives any maximum of the density on a bond between two like atoms of a non-metal or metalloid to those atoms.", "Electrons between the atoms, as in an electride, count as an atom's unless the density has a maximum there.", "The values leave out spin–orbit coupling.", "The remaining notes are on the crystal's structure and ground state.", "r²SCAN puts the magnetic metals Cr, Fe and Co too low in energy beside many of their compounds, so one that has been made can seem unstable, most of all where that element is among its competing phases. r²SCAN puts grey tin, the reference for Sn, about 0.1 eV per atom too far below white tin, the metal (against the real difference in Mehl et al., arXiv:2010.07168). So a metal's formation energy can be about 0.1 eV too high for each Sn atom, as our fit to measured intermetallics also finds, with a wide scatter. That changes its energy above the hull only where elemental Sn is a competing phase."], "caution": "The crystal's structure or ground state is in some doubt; see the notes after the results.", "values": {"mean_charges_e": {"Co": -0.57, "Sn": 0.14}, "charges_of_unlike_sites_e": {"Sn1": 0.25, "Sn2": 0.04}, "mean_basin_volumes_Å3": {"Co": 15.1, "Sn": 26.1}}, "structure": {"cell": {"a": 10.796, "b": 11.502, "c": 7.693}, "sites": [["Co", "8a", 0, 0, 0], ["Sn", "16b", 0.0476, 0.1445, 0.2289], ["Sn", "16b", 0.1021, 0.1175, 0.7623]], "relaxed_in": "r²SCAN", "starting_structure": "a calculated one from the Open Quantum Materials Database"}, "ground_state": {"method": "r²SCAN", "program": "our DFT code", "energy_above_hull_meV_per_atom": 165, "magnetic_order": "none"}, "notes_on_the_results": {"notes": ["The remaining notes are on the crystal's structure and ground state.", "Another structure of this formula, one built by analogy with a form of RhSn₄, in space group I4_1/acd, lies 78 meV per atom below the crystal."]}, "run_times": {"this_property": ["Our DFT code, r²SCAN single point with Bader charges (10 atoms, 8×8×8 k-mesh): 33 s on 16 vCPUs (Intel Xeon)."]}}